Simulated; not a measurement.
{"formula": "Na2HgSe2", "space_group": "I4/mmm", "property": "electric field gradients and quadrupole couplings", "method": {"name": "r²SCAN+rVV10", "program": "dft", "known_error": "These runs use's own PAW data, which differ from the ground state's."}, "notes": ["The gradients are for atoms at rest. Vzz is the tensor's principal value of largest size. A coupling is the size of eQVzz/h, for the isotope's tabulated quadrupole moment Q (Stone, IAEA, INDC(NDS)-0833, 2021).", "Spin–orbit coupling is left out, which can move the gradients at and beside Hg. In our tests it moved some heavy elements' by next to nothing, and Bi's in Bi₂Se₃ by over half.", "We haven't compared a gradient at Hg with measurement, so the known error doesn't cover it.", "The remaining notes are on the crystal's structure and ground state.", "The gap in r²SCAN+rVV10 is typically 20 to 30% too narrow, by our tests.", "With spin–orbit coupling a gap in r²SCAN+rVV10 is usually too narrow, so it needn't be nearer the real one than the gap without."], "values": {"sites": {"Na": {"Vzz_1e21_V_per_m2": 1.52, "asymmetry": 0.0, "isotope": "23Na", "quadrupole_coupling_size_MHz": 3.82, "highest_NQR_line_MHz": 1.91}, "Hg": {"Vzz_1e21_V_per_m2": -72.3, "asymmetry": 0.0, "Vzz_axis": "along c (towards a neighbouring Se)", "isotope": "201Hg", "quadrupole_coupling_size_MHz": 677, "highest_NQR_line_MHz": 338}, "Se": {"Vzz_1e21_V_per_m2": 36.6, "asymmetry": 0.0}}}, "structure": {"cell": {"a": 4.204, "c": 16.246}, "sites": [["Na", "4e", 0, 0, 0.3345], ["Hg", "2a", 0, 0, 0], ["Se", "4e", 0, 0, 0.1494]], "relaxed_in": "r²SCAN+rVV10", "starting_structure": "a calculated one, made by putting other elements into a structure from the Materials Project or the Crystallography Open Database and relaxing it with the learned potential PET-OMat"}, "ground_state": {"method": "r²SCAN+rVV10", "program": "dft", "energy_above_hull_meV_per_atom": 38, "magnetic_order": "none"}, "notes_on_the_results": {"notes": ["The remaining notes are on the crystal's structure and ground state.", "The crystal lies 38 meV per atom above another structure of this formula, one built by analogy with a form of Na₂HgS₂, in space group Pbca."]}, "run_times": {"this_property": ["r²SCAN+rVV10 single point with electric field gradients (5 atoms, 243 k-points): 5 s on 4 vCPUs (Intel Xeon)."]}}